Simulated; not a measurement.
{"formula": "SbSBr", "space_group": "Pnma", "property": "relaxed structure and ground state", "method": {"name": "B3LYP", "program": "dft", "in_general": "The crystal is relaxed with density functional theory in a plane-wave PAW code, using B3LYP, a hybrid functional that was fitted to molecules, with a fifth of exact exchange, with spin. DFT starts from a learned potential's guess (PET-MAD or PET-OMat) where that lies near the starting structure, and from the starting structure too where the guess goes far. A few collinear magnetic orders are tried wherever a moment survives, and the relaxation keeps the starting symmetry unless such an order lowers it. All this is at 0 K, for perfectly ordered crystals, without zero-point energy, spin–orbit coupling, a Hubbard U or long-range dispersion forces. Here r²SCAN relaxes each crystal first and searches its magnetic orders. B3LYP then relaxes it again on a coarser k-mesh, and its energy is corrected to the usual mesh by the change that r²SCAN shows between the two. In HSE06, where we tested it, that leaves an error of about 2 meV per atom in an insulator, and up to 20 in a metal. Where both functionals give a crystal no moments and a gap of over 0.15 eV, and r²SCAN shows that the coarser mesh displaces its structure, that is corrected in the same way."}, "caution": "Some of these results are doubtful; see the notes after them.", "structure": {"cell": {"a": 9.103, "b": 4.067, "c": 12.185}, "sites": [["Sb", "4c", 0.0644, 0.25, 0.1246], ["S", "4c", 0.3417, 0.25, 0.4927], ["Br", "4c", 0.0853, 0.25, 0.7409]], "relaxed_in": "B3LYP", "starting_structure": "a measured one from the Crystallography Open Database", "before_relaxation": {"space_group": "Pnma", "cell": {"a": 8.178, "b": 3.934, "c": 9.7}, "sites": [["Sb", "4c", 0.1231, 0.25, 0.1321], ["S", "4c", 0.337, 0.25, 0.4518], ["Br", "4c", 0.0132, 0.25, 0.6768]]}}, "values": {"volume_Å3_per_atom": 37.59, "density_g_per_cm3": 3.44, "band_gap_eV": 2.74, "least_direct_gap_eV": 2.74, "magnetic_order": "none"}, "measured": ["Measured at an unlisted temperature: a = 8.178 Å, b = 3.934 Å and c = 9.700 Å (Inushima, Journal of Physics and Chemistry of Solids 60, 587, 1999; COD 1521208). The relaxed volume is 44.5% larger. In the measured cell, the relaxed fractional coordinates put the farthest atom 0.86 Å from its measured place. One Sb atom's 3 nearest S in the measured crystal lie at a mean of 2.59 Å, and in the relaxed one the same atoms lie at a mean of 2.65 Å. Either the calculation or the measurement may be at fault, since published coordinates are often much less sure than the cell."], "notes_on_the_results": {"notes": ["Relaxed SbSBr: space group Pnma, 12 atoms in the primitive cell, 37.59 Å³ per atom, 3.44 g/cm³", "Neighbours: Sb has 3 S (1 at 2.48 and 2 at 2.73 Å) and 2 Br at 2.95 Å. S has 3 Sb (1 at 2.48 and 2 at 2.73 Å). Br has 2 Sb at 2.95 Å (87° apart). The shortest Sb–Sb distance is 3.84 Å.", "The strongest bonds, judged by their lengths, form chains, and the shortest contact between those is S–Br at 3.82 Å.", "Elemental Sb couldn't be calculated in B3LYP, so there is no formation energy.", "Magnetism: no moments.", "r²SCAN had relaxed the crystal to 28.33 Å³ per atom.", "Band gap (B3LYP): 2.74 eV, direct, at Γ. On this structure r²SCAN's gap is 1.90 eV, and direct."], "on_the_method": {"caveats": ["Its layers, chains or molecules are all but unbound in this functional, so its volume probably depends on where the relaxation stopped."]}}, "run_times": {"this_calculation": ["r²SCAN single point, 3 runs (12 atoms): from 10 s (36 k-points, spin-polarised) to 23 s (84 k-points) on 4 vCPUs, summing to 47 s.", "r²SCAN relaxation (12 atoms, 36 k-points, 8 steps): 9 s on 4 vCPUs (AMD EPYC).", "r²SCAN relaxation (12 atoms, 120 k-points, 2 steps): 13 s on 16 vCPUs (AMD EPYC).", "B3LYP relaxation, 2 runs (12 atoms): 20 s (12 k-points, 2 steps) and 1.8 min (20 k-points, 13 steps) on 16 vCPUs (Intel Xeon).", "r²SCAN single point with band energies (12 atoms, 24 k-points, bands at 54 k-points): 7 s on 16 vCPUs (Intel Xeon).", "r²SCAN single point with band energies (12 atoms, 24 k-points, bands at 4 k-points): 19 s on 4 vCPUs (Intel Xeon).", "B3LYP single point (12 atoms, 30 k-points): 21 s on 16 vCPUs (Intel Xeon).", "Together these used 50 vCPU-minutes."]}}